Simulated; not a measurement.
{"formula": "NiSb2O4", "space_group": "P4_2/mbc", "property": "dielectric response", "method": {"name": "r²SCAN+U (U = 2.4 eV on Ni) finite displacements for the vibrations and the Born charges, by forces and Berry phases, and HSE06 perturbation theory for the electronic permittivity, at 0 K, in its magnetic order", "program": "dft", "known_error": "In our tests of this method on magnetic insulators in which HSE06 gave a value, most of them with a U, the electronic permittivity was typically 5% from the measured one (12 crystals, whose mean errors reached 10%), and the static one typically 7% (15, many measured at room temperature, whose mean errors reached 21%)."}, "notes": ["The indices and the reflectance, at normal incidence, hold well below the gap and above the vibrations, and the polarisability is by Clausius and Mossotti's relation. A single permittivity is a mean over directions, and the single index and the reflectance follow from the mean electronic permittivity. The principal indices are listed lowest first, and the birefringence is their spread.", "Tensors have x along a and y in the plane of a and b, and a Born tensor is that of the atom at its site's listed position, with a row for each direction of the field. An element's sites are numbered in the structure's order.", "The listed frequencies are harmonic, at Γ and transverse, with each degenerate set given once. Stability away from Γ wasn't calculated.", "The values leave out spin–orbit coupling.", "The remaining notes are on the crystal's structure and ground state.", "In our tests on oxides of divalent Mn or Ni, the gap in r²SCAN with a U was mostly too narrow, by up to 1.8 eV.", "r²SCAN+U can choose the wrong magnetic order, or give one to a crystal that really has none."], "caution": "Some of these results are doubtful; see the notes after them.", "structure": {"cell": {"a": 8.436, "c": 5.948}, "sites": [["Ni", "4d", 0, 0.5, 0.25], ["Sb", "8h", 0.1645, 0.1725, 0], ["O", "8g", 0.1767, 0.6767, 0.25], ["O", "8h", 0.1367, 0.4011, 0]], "relaxed_in": "r²SCAN+U (U = 2.4 eV on Ni)", "starting_structure": "a measured one from the Crystallography Open Database"}, "values": {"static_permittivity": 9.49, "electronic_permittivity": 4.53, "ionic_permittivity": 4.96, "refractive_index": 2.13, "principal_refractive_indices": [2.109, 2.109, 2.167], "birefringence": 0.058, "reflectance_below_the_gap": 0.13, "electronic_polarisability_Å3_per_formula_unit": 13.7, "static_permittivity_tensor": [[8.63, 0, 0], [0, 8.63, 0], [0, 0, 11.2]], "electronic_permittivity_tensor": [[4.45, 0, 0], [0, 4.45, 0], [0, 0, 4.7]], "born_charges_e": [{"site": "Ni", "mean": 2.18, "tensor": [[2.22, -0.11, 0], [-0.11, 2.22, 0], [0, 0, 2.1]]}, {"site": "Sb", "mean": 3.21, "tensor": [[2.73, -0.68, 0], [-0.63, 3.4, 0], [0, 0, 3.5]]}, {"site": "O1", "mean": -2.17, "tensor": [[-1.8, -0.13, 0.53], [-0.13, -1.8, -0.53], [1.06, -1.06, -2.91]]}, {"site": "O2", "mean": -2.13, "tensor": [[-1.49, 0.55, 0], [-0.08, -3.25, 0], [0, 0, -1.64]]}], "infrared_active_frequencies_cm-1": [95, 99, 100, 148, 168, 183, 237, 269, 336, 345, 382, 491, 577, 603, 627, 703], "permittivity_that_each_adds": [0.56, 0.04, 0.98, 0.0, 0.01, 0.04, 0.0, 0.01, 1.05, 0.01, 0.5, 0.62, 0.66, 0.01, 0.44, 0.03], "other_optical_frequencies_cm-1": [53, 58, 65, 85, 107, 114, 123, 126, 126, 134, 148, 153, 175, 183, 185, 199, 199, 211, 237, 242, 253, 302, 305, 325, 344, 368, 380, 384, 390, 411, 447, 473, 486, 493, 527, 532, 574, 575, 597, 625, 676, 692, 718, 740], "highest_polar_longitudinal_frequency_cm-1": 720}, "ground_state": {"method": "r²SCAN+U", "program": "dft", "energy_above_hull_meV_per_atom": 0, "magnetic_order": "antiferromagnetic"}, "notes_on_the_results": {"notes": ["Perturbation theory here doesn't take r²SCAN with spin, so the electronic permittivity is HSE06's, on the same structure. The field's k-mesh was a little too coarse. So HSE06's response is corrected by half of the change that PBEsol+U shows from that mesh to a converged one, since HSE06's electronic permittivity changed by about that share in our tests. Uncorrected, the mean electronic permittivity is 4.52.", "Of the 4.96 that the ions add to the mean permittivity, 1.05 comes from the vibration at 336 cm⁻¹ (kinetic energy 82% O and 12% Ni), 0.98 from that at 100 cm⁻¹ (48% O, 28% Ni and 23% Sb) and 0.66 from that at 577 cm⁻¹ (93% O). The lowest vibration that adds 0.1 or more is at 95 cm⁻¹ (80% Sb and 13% O), and adds 0.56. The polar vibrations' mean frequency, weighted by what each adds and taken over inverse squares, is 164 cm⁻¹.", "The lowest optical vibration's kinetic energy is 87% Sb and 11% O, and the highest one's 94% O.", "The structure's symmetry forbids piezoelectricity.", "For comparison, the crystal was relaxed again and calculated wholly in PBEsol, with a U of 6.2 eV on Ni. Its volume there is 1.4% smaller. That gives a mean electronic permittivity of 5.34 and a static one of 11.5, with the lowest vibration at 38 cm⁻¹. That relaxation, and any run in PBEsol with phonons or Berry phases, count in this record's times, but not in its values."]}, "run_times": {"this_property": ["r²SCAN+U finite-difference Γ-point phonons with their ground state (28 atoms, 54 k-points, spin-polarised): 30 min on 16 vCPUs (AMD EPYC).", "r²SCAN+U single point with Berry-phase polarisation, 14 runs (28 atoms, 80 k-points, spin-polarised): 2.2 to 8.5 min each on 16 vCPUs (AMD EPYC), summing to 58 min.", "HSE06 single point (28 atoms, 3×3×3 k-mesh, spin-polarised): 71 s on 16 vCPUs (AMD EPYC).", "HSE06 DFPT permittivity and Born charges with their ground state (28 atoms, 3×3×3 k-mesh, spin-polarised): 52 min on 32 vCPUs (AMD EPYC).", "PBEsol+U single point (28 atoms, 24 k-points, spin-polarised): 25 s on 4 vCPUs (AMD EPYC).", "PBEsol+U single point, 2 runs (28 atoms, 175 k-points, spin-polarised): 28 to 30 s each on 16 vCPUs (AMD EPYC).", "PBEsol+U single point with band energies, 4 runs (28 atoms, 175 k-points, spin-polarised): from 35 s (bands at 33 k-points) to 55 s (bands at 80 k-points) on 16 vCPUs (AMD EPYC), summing to 3.0 min.", "PBEsol+U DFPT permittivity and Born charges with their ground state, 2 runs (28 atoms, spin-polarised): 4.9 min (3×3×3 k-mesh) and 9.5 min (54 k-points, 96-point k-mesh for the field's response in a reduced basis) on 16 vCPUs (AMD EPYC).", "PBEsol+U relaxation (28 atoms, 24 k-points, spin-polarised, 6 steps): 18 s on 16 vCPUs (AMD EPYC).", "PBEsol+U DFPT Γ-point phonons, permittivity and Born charges with their ground state (28 atoms, 54 k-points, 96-point k-mesh for the field's response in a reduced basis, spin-polarised): 64 min on 16 vCPUs (AMD EPYC).", "Together these used 74 vCPU-hours."]}}